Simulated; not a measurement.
{"formula": "La2Pd2Pt6P", "space_group": "Amm2", "property": "optical response and colour of a metal", "method": {"name": "r²SCAN", "program": "dft", "known_error": "In our tests on 21 metals, its reflectance near 633 nm missed the measured one by 4 percentage points in the median, but by 19 to 28 in copper, TiN and AuAl₂, and in an earlier test by 38 in VN."}, "notes": ["The spectrum is that of independent particles, without local fields or spin–orbit coupling. The free electrons' damping isn't calculated, but taken as 0.1 eV. The transitions between bands are smeared by 0.1 eV, and their lifetimes, which would smooth peaks and dips, are left out.", "A reflectance is a flat surface's at normal incidence, and the colour is that of its mirror reflection in daylight. They and ε are means over polarisations. The film is free-standing and has that mean ε, and the sunlight is AM1.5G. The sphere is far smaller than the wavelength, and a value for a range is a mean over photon energy.", "r²SCAN misplaces the f levels of La, so the transitions from or to them are unreliable.", "The lowest plasmon is taken as the first energy at which ε₁ rises through zero with an ε₂ under 2, or under 5 if that zero is sharp. The strongest peak of energy loss can lie far higher. Over 8 eV ε₁ often grazes zero, so the plasmon can be many eV wide, and another zero could have counted. Its energy hasn't been tested against measurement."], "structure": {"cell": {"a": 4.294, "b": 17.638, "c": 5.411}, "sites": [["La", "4d", 0, 0.125, 0], ["Pd", "4e", 0.5, 0.11, 0.4969], ["Pt", "2a", 0, 0, 0.4827], ["Pt", "2b", 0.5, 0, 0.8634], ["Pt", "4d", 0, 0.2019, 0.5013], ["Pt", "4e", 0.5, 0.2477, 0.757], ["P", "2b", 0.5, 0, 0.2768]], "relaxed_in": "r²SCAN", "starting_structure": "a calculated one, made by putting other elements into a structure from the Materials Project or the Crystallography Open Database and relaxing it with the learned potential PET-OMat"}, "values": {"unscreened_plasma_energy_of_free_electrons_eV": 3.31, "least_unscreened_plasma_energy_over_polarisations_eV": 2.44, "polarisation_of_plasmon_and_onset": "along a", "lowest_plasmon_eV": 12.56, "interband_onset_eV": null, "reflectance_percent": {"450 nm": 53, "550 nm": 57, "633 nm": 59, "650 nm": 59}, "permittivity_at_633_nm": {"ε1": -2.7, "ε2": 25}, "interband_ε2": {"0.5 eV": 55, "0.75 eV": 44, "1 eV": 41, "1.25 eV": 33, "1.5 eV": 31, "2 eV": 24, "3 eV": 13, "5 eV": 7.2}, "plasmonic_quality_−ε1/ε2_at_633_nm": 0.11, "colour_CIELAB": {"L*": 80, "a*": 1, "b*": 4, "C*": 4}, "sunlight_absorbed_by_an_opaque_piece_percent": 40, "daylight_through_a_10_nm_film_percent": 21, "width_of_hyperbolic_range_eV": 0.0, "absorption_of_a_small_sphere_in_water_um2_per_um3": {"400 to 700 nm": 15, "700 to 1350 nm": 4.2}, "mean_interband_ε2_from_800_to_2500_nm": 39}, "ground_state": {"method": "r²SCAN", "program": "dft", "energy_above_hull_meV_per_atom": 0, "magnetic_order": "none"}, "notes_on_the_results": {"notes": ["The free electrons' plasma energy is 3.31 eV (4.0 along a, 2.4 along b and 3.2 along c). The plasmon is given for light polarised along a, where the crystal conducts best. That polarisation's ε₁ first rises through zero at 6.19 eV, but with an ε₂ of 4.7 that is too damped to count as a plasmon. With such a loss a zero counts only if its width is under a fifth of its energy, and this one's width is more than that energy. The lowest zero that is sharp, or has little loss, is the plasmon at 12.56 eV.", "For light polarised along a, the ε₂ of the transitions between bands is already over 1 at 0.3 eV, the lowest energy that is looked at, so no onset is given. A clear window, in which it stays under 1 just above the plasmon, is looked for only where the plasmon lies under 5 eV.", "At 633 nm, by axis, ε is −5.8 + 23i along a, 0.21 + 26i along b and −2.6 + 25i along c. Depending on the polarisation, it reflects 61% along a, 58% along b and 59% along c, a contrast of 3 points.", "The absorption of a small sphere of it in water has no strong, clear peak between 0.5 and 5 eV, but rises to 67 μm² per μm³ by 5 eV. The sphere's plasmon needs ε₁ near −3.5 and a small ε₂.", "From 0.48 eV to 1.96 eV, ε₁ is negative for one polarisation and positive for another, and that is the widest of several such stretches. But to count as hyperbolic it has to be larger in size than ε₂ in both, and no such range is 0.05 eV wide. Within that stretch it comes nearest at 0.60 eV, where ε is −24 + 54i along a, 17 + 38i along b and −22 + 61i along c."]}, "run_times": {"this_property": ["r²SCAN single point with independent-particle optics (11 atoms, 320 k-points, 160-point k-mesh for the optics, 211 bands, k·p interpolation between the k-points): 3.5 min on 4 vCPUs (AMD EPYC)."]}}